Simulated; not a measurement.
{"property": "cleavage", "host": "V", "host_structure": "bcc", "plane": "(2 1 1)", "series": ["The cleavage of bcc V", "The cleavage of bcc crystals on (2 1 1)"], "definition": "The work of separation is the energy to part the crystal at a cut, per unit area, and so is the sum of the two new faces' energies. The rigid one moves the two sides apart with no atom relaxed, and the traction is its slope with the opening. The cut is the one with the lowest relaxed work that was found in the plane's own cell, and the lowest work also counts any wider cell that was searched. Griffith's toughness is the stress intensity at which a sharp mode-I crack on this plane releases the lowest work, by anisotropic elasticity in plane strain. It is given as a range over the directions of the crack's front. It leaves out lattice trapping and plastic flow, so a ductile metal's real toughness is far higher. The z axis is the plane's normal, so a slab's upper face is (2 1 1).", "method": "r²SCAN in VASP 6.6.1 (a patched build), on 13 atoms that are 15.8 Å thick, in a cell of 2.58 × 4.22 Å, with about 12.5 Å of vacuum once they're apart. The learned potential PET-MAD ranked 1 cut of the plane's own cell, and searched the lowest for other forms, in 32 relaxations from shakes and bursts of heat. It searched 3 doubled cells and the 2×2 one likewise, for reconstructions and stepped cuts, in 365 more. r²SCAN then relaxed the starts that are listed, and every value and structure here is DFT's. No atom was added or removed, and a reconstruction of a longer period would be missed. Proposed forms in which a layer peels off, or a whole dense plane of a clean face slides onto other sites, were left out, since in a metastable crystal they begin another phase. The slab's middle, with 3 of its atoms, was held as in the crystal. The rest was relaxed on 98 k-points, and the energy is on 288 k-points, with Methfessel–Paxton smearing of 0.16 eV and, where its faces differ, a dipole correction. A relaxation had that only if the slab has a gap and its two vacuum levels differ by over 1 eV. The closed cell has the same points in the plane, and its cut was opened by lengthening its third vector, with fewer points along that as it opens, which can move the curve's tail by up to 3% of the work. All values are from plane waves to 600 eV and the PAW dataset V_sv_GW. Stresses were corrected for the basis's Pulay stress. The clean cells were run without spin. PBEsol, RPBE and r²SCAN+rVV10 repeated the key energies, and the traction at r²SCAN's peak, as single points on its structures, strained to their own lattices, but for r²SCAN+rVV10, which is on r²SCAN's. The other functionals had the starting moments of r²SCAN's magnetic states, and tried no others. Bader's charges are from critic2. Neighbours are listed out to 3.15 Å, or to 1.22 times the nearest one's distance if that is more, and gaps are those on the k-mesh. There is no spin–orbit coupling, zero-point motion or temperature.", "known_errors": "The main method missed its check against published measurements, most of them taken from abstracts or at second hand: Griffith's toughness was off by 64% (1.3 MPa√m) at the median of 12 measured planes of metallic crystals, and too low in 9, as plastic flow adds to the real one, and the order was right in 60% of the pairs whose measurements differ by over 30%. The plane of lowest toughness was one that is seen to cleave most readily in 36 of 47 crystals. In a sample of planes, a finer k-mesh or a thicker slab moved the work by under 1%, but by 3% where a face reconstructs deeply. Single points in a second code, our DFT code, on the same structures gave most works within 2%, and all within about 4%. With dispersion a slab still attracts its images: twice the vacuum raised such functionals' works by up to 0.013 J/m², which is 3% of a layered crystal's. A harder search of the wider cells was then added wherever a wider form competes, except in metallic elements, but such a plane may have a still lower one. The traction is that of the cut of the lowest rigid work, and on the learned potential another cut's peak is over 10% lower in 4% of planes.", "rigid_work_of_separation_J_per_m2": {"r2SCAN": 6.28, "PBEsol": 6.38, "RPBE": 5.39, "r2SCAN+rVV10": 6.85}, "relaxed_work_of_separation_J_per_m2": {"r2SCAN": 5.91, "PBEsol": 6.04, "RPBE": 5.08, "r2SCAN+rVV10": 6.47}, "agreement_on_the_lowest_work": "The methods span 1.39 J/m², or 24% of their mean size.", "peak_traction_GPa": {"r2SCAN": 32.4, "PBEsol": 33.3, "RPBE": 28.6, "r2SCAN+rVV10": 33.8}, "agreement_on_the_traction": "The methods span 5.2 GPa, or 16% of their mean size.", "opening_at_the_peak_r2SCAN_ang": 0.74, "Griffith_toughness_r2SCAN_MPa_sqrt_m": [0.7, 0.73], "stiffness_along_the_normal_r2SCAN_GPa": 226, "cut": {"bonds_broken_in_the_cell": "4 V–V of 2.58 Å, 4 V–V of 2.98 Å", "outermost_atoms": "1 V on both faces", "gap_between_its_atomic_planes_ang": 1.22, "bonds_broken_per_nm2": 73.4, "rigid_work_per_broken_bond_r2SCAN_eV": 0.53}, "perfect_crystal_r2SCAN": {"space_group": "Im-3m (229)", "conventional_cell_to_which_the_indices_refer": {"a_ang": 2.982}, "atoms": [{"element": "V", "neighbours_ang": "8 V at 2.583, 6 V at 2.982", "bader_charge_e": 0.0}]}, "rigid_opening_r2SCAN": {"columns": ["opening_ang", "energy_J_per_m2", "traction_GPa"], "rows": ["0 | 0.0 | 0.07", "0.15 | 0.092 | 12.0", "0.3 | 0.349 | 21.7", "0.45 | 0.729 | 28.2", "0.6 | 1.18 | 31.5", "0.74 | 1.629 | 32.4", "0.8 | 1.823 | 32.2", "1.05 | 2.607 | 30.0", "1.4 | 3.568 | 24.6", "1.9 | 4.598 | 16.8", "2.6 | 5.475 | 8.83", "3.6 | 6.029 | 3.08", "apart | 6.278 | –"]}, "starts_on_the_coarser_mesh_r2SCAN": [{"start": "the rigid cut", "work_J_per_m2": 5.91, "ended": "as the one given"}, {"start": "a shake of the best", "work_J_per_m2": 5.91}], "relaxed_slab_r2SCAN": {"work_function_eV": 3.93, "outermost_atoms_of_either_face": [{"element": "V", "depth_ang": 0.0, "moved_outwards_ang": -0.2, "moved_sideways_ang": 0.13, "neighbours_ang": "1 V at 2.328, 2 V at 2.557, 2 V at 2.583, 2 V at 2.839, 1 V at 2.869", "bader_charge_e": -0.15}, {"element": "V", "depth_ang": 1.05, "moved_outwards_ang": -0.03, "moved_sideways_ang": 0.01, "neighbours_ang": "4 V at 2.552, 3 V at 2.584, 2 V at 2.839, 3 V at 2.973", "bader_charge_e": 0.01}, {"element": "V", "depth_ang": 2.21, "moved_outwards_ang": 0.03, "moved_sideways_ang": 0.01, "neighbours_ang": "1 V at 2.328, 2 V at 2.548, 3 V at 2.582, 2 V at 2.614, 1 V at 2.869, 2 V at 2.972, 2 V at 2.999, 1 V at 3.017", "bader_charge_e": 0.12}], "structure": {"cell_ang": [[2.583, 0.0, 0.0], [0.0, 4.218, 0.0], [0.0, 0.0, 27.1]], "atoms_ang": ["V 0.736 2.109 6.454", "V 1.732 4.218 7.500", "V 2.571 6.327 8.659", "V 3.444 8.436 9.934", "V 4.337 10.545 11.105", "V 5.166 12.654 12.338", "V 6.027 14.762 13.556", "V 6.888 16.871 14.773", "V 7.716 18.980 16.006", "V 8.609 21.089 17.177", "V 9.482 23.198 18.452", "V 10.321 25.307 19.611", "V 11.318 27.416 20.657"]}}, "run_times": ["r²SCAN relaxation of the crystal, in VASP (1 atoms): 235 s on 16 vCPUs (AMD EPYC).", "a search of cuts and their faces on the learned potential PET-MAD (13 atoms): 85 s on 16 vCPUs (AMD EPYC).", "r²SCAN relaxation of a slab, in VASP (13 atoms): 1,621 s on 16 vCPUs (AMD EPYC).", "r²SCAN relaxation of a slab, from a shake, in VASP (13 atoms): 3,239 s on 16 vCPUs (AMD EPYC).", "r²SCAN single point of the closed cell, in VASP (13 atoms): 2,910 s on 16 vCPUs (AMD EPYC).", "r²SCAN single point of a slab, in VASP, 2 runs (13 atoms): 792 to 1,311 s each on 16 vCPUs (AMD EPYC, Intel Xeon).", "r²SCAN single point of a partly opened cut, in VASP, 11 runs (13 atoms): 1,219 to 3,826 s each on 16 vCPUs (AMD EPYC).", "PBEsol relaxation of the crystal, in VASP (1 atoms): 21 s on 16 vCPUs (Intel Xeon).", "PBEsol single point of the closed cell, in VASP (13 atoms): 1,441 s on 16 vCPUs (AMD EPYC).", "PBEsol single point of a slab, in VASP, 2 runs (13 atoms): 727 to 836 s each on 16 vCPUs (AMD EPYC).", "PBEsol single point of a partly opened cut, in VASP (13 atoms): 1,960 s on 16 vCPUs (AMD EPYC).", "RPBE relaxation of the crystal, in VASP (1 atoms): 32 s on 16 vCPUs (AMD EPYC).", "RPBE single point of the closed cell, in VASP (13 atoms): 1,402 s on 16 vCPUs (AMD EPYC).", "RPBE single point of a slab, in VASP, 2 runs (13 atoms): 534 to 882 s each on 16 vCPUs (AMD EPYC, Intel Xeon).", "RPBE single point of a partly opened cut, in VASP (13 atoms): 2,217 s on 16 vCPUs (AMD EPYC).", "r²SCAN+rVV10 single point of the closed cell, in VASP (13 atoms): 1,670 s on 16 vCPUs (AMD EPYC).", "r²SCAN+rVV10 single point of a slab, in VASP, 2 runs (13 atoms): 1,123 to 1,459 s each on 16 vCPUs (AMD EPYC).", "r²SCAN+rVV10 single point of a partly opened cut, in VASP (13 atoms): 1,978 s on 16 vCPUs (AMD EPYC).", "a search of faces in a wider cell on the learned potential PET-MAD, 4 runs (26 to 52 atoms): 112 to 533 s each on 16 vCPUs (AMD EPYC).", "r²SCAN phonons and stiffness of the unstrained crystal, in VASP (32 atoms): 3,029 s on 32 vCPUs (AMD EPYC)."]}